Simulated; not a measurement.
{"formula": "Hf3ZrNi2", "space_group": "Cmcm", "property": "orbital make-up of the electronic states", "method": {"name": "r²SCAN, with Löwdin's projections of the states", "program": "our DFT code", "known_error": "In our tests on 61 crystals, our DFT code and VASP agreed within 0.05 eV on a centre and 1 point on a share nine times in ten, but another choice of orbitals often changes a share by 10 to 60% of itself, and typically moves a centre by 0.1 eV, or by 0.3 for an early metal's d and 0.7 for a metal's p."}, "notes": ["Our DFT code projects the states on free atoms' orbitals, made orthogonal by Löwdin's method, and our own script averages over energy, so counts and shares are approximate.", "A shell's centre is the mean energy of the middle 80% of its filled states, over all its element's atoms, and its marks are the means around their 10% and 90% points. Its count includes its share of the bonds, so a formally empty shell has one too.", "Energies are from the Fermi level, and states are counted down to −12 eV, or −17 for Hf 5d and Zr 4d. A shell may have gaps between its marks, so its centre is a mean and needn't be a level. Weight in a distant band can pull a mark far out, and the centre too.", "Densities of states are of both spins, and are converged to about 5%, except beside narrow peaks and in dips. Those at the Fermi level are averaged over about 0.1 eV, so beside a steep edge they take in its tail.", "The rest of the states lies in shells that aren't named, such as most elements' outer s, or in no orbital, as between the atoms. Most metals' empty p shells aren't projected on, so their neighbours' counts and shares take in part of that weight.", "These states are calculated without spin–orbit coupling, which would split Hf 5d."], "values": {"filled_shells": {"Hf 5d": {"electrons_per_atom": 3.1, "centre_eV": -1.76, "lower_mark_eV": -3.9, "upper_mark_eV": -0.2}, "Zr 4d": {"electrons_per_atom": 3.2, "centre_eV": -1.57, "lower_mark_eV": -3.8, "upper_mark_eV": -0.3}, "Ni 3d": {"electrons_per_atom": 8.8, "centre_eV": -2.42, "lower_mark_eV": -3.4, "upper_mark_eV": -1.3}}, "states_at_the_fermi_level_per_eV_per_atom": 0.72, "mean_states_per_eV_per_atom_in_ranges_from_the_fermi_level": {"−1.5 to 0 eV": 1.02, "−0.3 to 0 eV": 1.19, "0 to 0.3 eV": 0.71, "0 to 1.5 eV": 0.94}, "shares_at_the_fermi_level_percent": {"Hf 5d": 55, "Zr 4d": 16, "Ni 3d": 14, "the rest": 15}, "states_at_the_fermi_level_per_eV_per_atom_of_its_element": {"Hf 5d": 0.79, "Zr 4d": 0.7, "Ni 3d": 0.31}}, "structure": {"cell": {"a": 9.265, "b": 8.878, "c": 5.21}, "sites": [["Hf", "4c", 0, 0.0856, 0.25], ["Hf", "8g", 0.1623, 0.7499, 0.25], ["Zr", "4c", 0, 0.4184, 0.25], ["Ni", "8e", 0.2453, 0, 0]], "relaxed_in": "r²SCAN", "starting_structure": "a calculated one from the Alexandria database"}, "ground_state": {"method": "r²SCAN", "program": "our DFT code", "energy_above_hull_meV_per_atom": 24, "magnetic_order": "none"}, "notes_on_the_results": {"notes": ["Within 1.5 eV of the Fermi level the density of states, per eV and atom and averaged over about 0.1 eV, is highest (1.57) at −0.40 eV. It stays above half of that from −0.93 to −0.03 eV. Within 1.5 eV of the Fermi level it is lowest (0.53) at −1.10 eV."]}, "run_times": {"this_property": ["Our DFT code, r²SCAN single point with density of states (12 atoms, 252 k-points, 1,300-point k-mesh for the density of states): 67 s on 16 vCPUs (Intel Xeon)."]}}